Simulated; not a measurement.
{"series": "On the fivefold site of the (01-12) face of a trifluoride of corner-sharing octahedra, a metal atom takes 1 H in exchange for the surface's halide", "what_changes": "the compound", "about": "These values are gathered from the members' own records, and the series may have further members that aren't given here. A pair of members is compared in the methods that have both. The methods disagree on it if two put it in opposite orders, each by more than any stated margin, and it's otherwise too close to tell if one is within that margin. Signs are counted likewise. A percentage is null where the mean size is within the margin. Agreement between methods doesn't show that they're right.", "quantities": [{"quantity": "the energy to take up the last ligand from its acid, in eV", "methods_and_checks": ["A model of a step in thermal atomic layer etching. Materials and reagents are varied systematically, so this pair needn't be a known or workable etch. Each value is the energy of its equation's right side less the left, so a large positive one is a very unfavourable step. What isn't in square brackets is a gas. Each gas is the one written molecule, though some would condense or form dimers, as those of Al and Ga do strongly. Plane-wave PAW DFT, with no zero-point terms. Learned potentials proposed the structures, r²SCAN+rVV10 converged them, and any other method is a single point on those. RPBE has no dispersion term, so can put a state that dispersion binds, as it does a large adsorbed molecule, far too high. This sort missed our check against the temperatures at which chlorosilanes and TiCl₄ begin to etch fluoride powders, which tests only an order. Over 17 cases, the energy of an atom's whole removal from one flat face in r²SCAN+rVV10 put 28 of 38 like pairs (74%) in the measured order, where the mark was 75% and chance gives 50%. Those cases rest on seven slabs, and no other ligand or sort of surface was tested. With two or more ligands on the atom, one search alone can miss a far lower form. "], "members": [{"member": "AlF₃", "note": "[surface] + H₂ → [Al with 1 H] + HF. By a learned potential, the surface with 1 H on its Al atom and 1 F fewer is metastable by about 0.5 eV.", "r²SCAN+rVV10": 2.39, "HSE06-D3(BJ)": 2.1, "rev-vdW-DF2": 2.15, "RPBE": 1.84, "ωB97M-V": 2.28}, {"member": "GaF₃", "note": "[surface] + H₂ → [Ga with 1 H] + HF. By a learned potential, the surface with 1 H on its Ga atom and 1 F fewer is metastable by about 2.8 eV.", "r²SCAN+rVV10": 1.38, "HSE06-D3(BJ)": 1.12, "rev-vdW-DF2": 1.1, "RPBE": 0.85, "ωB97M-V": 1.29}], "agreement": {"margin": 0.03, "all methods but RPBE": {"on_each_member's_sign": {"agree": 2, "disagree": 0}, "on_each_pair's_order": {"agree": 1, "disagree": 0}}, "all methods": {"on_each_member's_sign": {"agree": 2, "disagree": 0}, "on_each_pair's_order": {"agree": 1, "disagree": 0}}, "HSE06-D3(BJ) against r²SCAN+rVV10": {"on_each_member's_sign": {"agree": 2, "disagree": 0}, "on_each_pair's_order": {"agree": 1, "disagree": 0}, "mean_difference": -0.275, "mean_absolute_difference_as_percent_of_the_mean_size": 14.6, "mean_absolute_difference_in_changes_between_members_as_percent_of_their_mean_size": 3.0}, "rev-vdW-DF2 against r²SCAN+rVV10": {"on_each_member's_sign": {"agree": 2, "disagree": 0}, "on_each_pair's_order": {"agree": 1, "disagree": 0}, "mean_difference": -0.26, "mean_absolute_difference_as_percent_of_the_mean_size": 13.8, "mean_absolute_difference_in_changes_between_members_as_percent_of_their_mean_size": 4.0}, "ωB97M-V against r²SCAN+rVV10": {"on_each_member's_sign": {"agree": 2, "disagree": 0}, "on_each_pair's_order": {"agree": 1, "disagree": 0}, "mean_difference": -0.1, "mean_absolute_difference_as_percent_of_the_mean_size": 5.3, "mean_absolute_difference_in_changes_between_members_as_percent_of_their_mean_size": 2.0}, "RPBE against r²SCAN+rVV10": {"on_each_member's_sign": {"agree": 2, "disagree": 0}, "on_each_pair's_order": {"agree": 1, "disagree": 0}, "mean_difference": -0.54, "mean_absolute_difference_as_percent_of_the_mean_size": 28.6, "mean_absolute_difference_in_changes_between_members_as_percent_of_their_mean_size": 2.0}}}, {"quantity": "the energy for the atom to leave with its ligands, in eV", "methods_and_checks": ["A model of a step in thermal atomic layer etching. Materials and reagents are varied systematically, so this pair needn't be a known or workable etch. Each value is the energy of its equation's right side less the left, so a large positive one is a very unfavourable step. What isn't in square brackets is a gas. Each gas is the one written molecule, though some would condense or form dimers, as those of Al and Ga do strongly. Plane-wave PAW DFT, with no zero-point terms. Learned potentials proposed the structures, r²SCAN+rVV10 converged them, and any other method is a single point on those. RPBE has no dispersion term, so can put a state that dispersion binds, as it does a large adsorbed molecule, far too high. This sort missed our check against the temperatures at which chlorosilanes and TiCl₄ begin to etch fluoride powders, which tests only an order. Over 17 cases, the energy of an atom's whole removal from one flat face in r²SCAN+rVV10 put 28 of 38 like pairs (74%) in the measured order, where the mark was 75% and chance gives 50%. Those cases rest on seven slabs, and no other ligand or sort of surface was tested. With two or more ligands on the atom, one search alone can miss a far lower form. "], "members": [{"member": "AlF₃", "note": "[Al with 1 H] → [vacancy] + AlHF₂. By a learned potential, the surface with 1 H on its Al atom and 1 F fewer is metastable by about 0.5 eV. In r²SCAN+rVV10 the vacancy can heal by 0.7 eV.", "r²SCAN+rVV10": 4.93, "HSE06-D3(BJ)": 4.57, "rev-vdW-DF2": 4.13, "RPBE": 2.82, "ωB97M-V": 4.69}, {"member": "GaF₃", "note": "[Ga with 1 H] → [vacancy] + GaHF₂. By a learned potential, the surface with 1 H on its Ga atom and 1 F fewer is metastable by about 2.8 eV. In r²SCAN+rVV10 the vacancy can heal by 1.1 eV.", "r²SCAN+rVV10": 3.69, "HSE06-D3(BJ)": 3.3, "rev-vdW-DF2": 2.89, "RPBE": 1.65, "ωB97M-V": 3.47}], "agreement": {"margin": 0.03, "all methods but RPBE": {"on_each_member's_sign": {"agree": 2, "disagree": 0}, "on_each_pair's_order": {"agree": 1, "disagree": 0}}, "all methods": {"on_each_member's_sign": {"agree": 2, "disagree": 0}, "on_each_pair's_order": {"agree": 1, "disagree": 0}}, "HSE06-D3(BJ) against r²SCAN+rVV10": {"on_each_member's_sign": {"agree": 2, "disagree": 0}, "on_each_pair's_order": {"agree": 1, "disagree": 0}, "mean_difference": -0.375, "mean_absolute_difference_as_percent_of_the_mean_size": 8.7, "mean_absolute_difference_in_changes_between_members_as_percent_of_their_mean_size": 2.4}, "rev-vdW-DF2 against r²SCAN+rVV10": {"on_each_member's_sign": {"agree": 2, "disagree": 0}, "on_each_pair's_order": {"agree": 1, "disagree": 0}, "mean_difference": -0.8, "mean_absolute_difference_as_percent_of_the_mean_size": 18.6, "mean_absolute_difference_in_changes_between_members_as_percent_of_their_mean_size": 0.0}, "ωB97M-V against r²SCAN+rVV10": {"on_each_member's_sign": {"agree": 2, "disagree": 0}, "on_each_pair's_order": {"agree": 1, "disagree": 0}, "mean_difference": -0.23, "mean_absolute_difference_as_percent_of_the_mean_size": 5.3, "mean_absolute_difference_in_changes_between_members_as_percent_of_their_mean_size": 1.6}, "RPBE against r²SCAN+rVV10": {"on_each_member's_sign": {"agree": 2, "disagree": 0}, "on_each_pair's_order": {"agree": 1, "disagree": 0}, "mean_difference": -2.08, "mean_absolute_difference_as_percent_of_the_mean_size": 48.1, "mean_absolute_difference_in_changes_between_members_as_percent_of_their_mean_size": 5.6}}}, {"quantity": "the energy of the whole removal from this site, in eV", "methods_and_checks": ["A model of a step in thermal atomic layer etching. Materials and reagents are varied systematically, so this pair needn't be a known or workable etch. Each value is the energy of its equation's right side less the left, so a large positive one is a very unfavourable step. What isn't in square brackets is a gas. Each gas is the one written molecule, though some would condense or form dimers, as those of Al and Ga do strongly. Plane-wave PAW DFT, with no zero-point terms. Learned potentials proposed the structures, r²SCAN+rVV10 converged them, and any other method is a single point on those. RPBE has no dispersion term, so can put a state that dispersion binds, as it does a large adsorbed molecule, far too high. This sort missed our check against the temperatures at which chlorosilanes and TiCl₄ begin to etch fluoride powders, which tests only an order. Over 17 cases, the energy of an atom's whole removal from one flat face in r²SCAN+rVV10 put 28 of 38 like pairs (74%) in the measured order, where the mark was 75% and chance gives 50%. Those cases rest on seven slabs, and no other ligand or sort of surface was tested. With two or more ligands on the atom, one search alone can miss a far lower form. "], "members": [{"member": "AlF₃", "note": "[surface] + H₂ → [vacancy] + AlHF₂ + HF. In r²SCAN+rVV10 the vacancy can heal by 0.7 eV.", "r²SCAN+rVV10": 7.32, "HSE06-D3(BJ)": 6.67, "rev-vdW-DF2": 6.28, "RPBE": 4.66, "ωB97M-V": 6.97}, {"member": "GaF₃", "note": "[surface] + H₂ → [vacancy] + GaHF₂ + HF. In r²SCAN+rVV10 the vacancy can heal by 1.1 eV.", "r²SCAN+rVV10": 5.07, "HSE06-D3(BJ)": 4.42, "rev-vdW-DF2": 3.99, "RPBE": 2.5, "ωB97M-V": 4.76}], "agreement": {"margin": 0.03, "all methods but RPBE": {"on_each_member's_sign": {"agree": 2, "disagree": 0}, "on_each_pair's_order": {"agree": 1, "disagree": 0}}, "all methods": {"on_each_member's_sign": {"agree": 2, "disagree": 0}, "on_each_pair's_order": {"agree": 1, "disagree": 0}}, "HSE06-D3(BJ) against r²SCAN+rVV10": {"on_each_member's_sign": {"agree": 2, "disagree": 0}, "on_each_pair's_order": {"agree": 1, "disagree": 0}, "mean_difference": -0.65, "mean_absolute_difference_as_percent_of_the_mean_size": 10.5, "mean_absolute_difference_in_changes_between_members_as_percent_of_their_mean_size": 0.0}, "rev-vdW-DF2 against r²SCAN+rVV10": {"on_each_member's_sign": {"agree": 2, "disagree": 0}, "on_each_pair's_order": {"agree": 1, "disagree": 0}, "mean_difference": -1.06, "mean_absolute_difference_as_percent_of_the_mean_size": 17.1, "mean_absolute_difference_in_changes_between_members_as_percent_of_their_mean_size": 1.8}, "ωB97M-V against r²SCAN+rVV10": {"on_each_member's_sign": {"agree": 2, "disagree": 0}, "on_each_pair's_order": {"agree": 1, "disagree": 0}, "mean_difference": -0.33, "mean_absolute_difference_as_percent_of_the_mean_size": 5.3, "mean_absolute_difference_in_changes_between_members_as_percent_of_their_mean_size": 1.8}, "RPBE against r²SCAN+rVV10": {"on_each_member's_sign": {"agree": 2, "disagree": 0}, "on_each_pair's_order": {"agree": 1, "disagree": 0}, "mean_difference": -2.62, "mean_absolute_difference_as_percent_of_the_mean_size": 42.2, "mean_absolute_difference_in_changes_between_members_as_percent_of_their_mean_size": 4.0}}}, {"quantity": "the energy of the whole removal from the bulk crystal, in eV", "methods_and_checks": ["A model of a step in thermal atomic layer etching. Materials and reagents are varied systematically, so this pair needn't be a known or workable etch. Each value is the energy of its equation's right side less the left, so a large positive one is a very unfavourable step. What isn't in square brackets is a gas. Each gas is the one written molecule, though some would condense or form dimers, as those of Al and Ga do strongly. Plane-wave PAW DFT, with no zero-point terms. Learned potentials proposed the structures, r²SCAN+rVV10 converged them, and any other method is a single point on those. RPBE has no dispersion term, so can put a state that dispersion binds, as it does a large adsorbed molecule, far too high. This sort missed our check against the temperatures at which chlorosilanes and TiCl₄ begin to etch fluoride powders, which tests only an order. Over 17 cases, the energy of an atom's whole removal from one flat face in r²SCAN+rVV10 put 28 of 38 like pairs (74%) in the measured order, where the mark was 75% and chance gives 50%. Those cases rest on seven slabs, and no other ligand or sort of surface was tested. With two or more ligands on the atom, one search alone can miss a far lower form. "], "members": [{"member": "AlF₃", "note": "[Al's share of the crystal] + H₂ → AlHF₂ + HF.", "r²SCAN+rVV10": 5.05, "HSE06-D3(BJ)": 4.58, "rev-vdW-DF2": 4.35, "RPBE": 3.24, "ωB97M-V": 4.76}, {"member": "GaF₃", "note": "[Ga's share of the crystal] + H₂ → GaHF₂ + HF.", "r²SCAN+rVV10": 3.24, "HSE06-D3(BJ)": 2.72, "rev-vdW-DF2": 2.47, "RPBE": 1.36, "ωB97M-V": 2.97}], "agreement": {"margin": 0.03, "all methods but RPBE": {"on_each_member's_sign": {"agree": 2, "disagree": 0}, "on_each_pair's_order": {"agree": 1, "disagree": 0}}, "all methods": {"on_each_member's_sign": {"agree": 2, "disagree": 0}, "on_each_pair's_order": {"agree": 1, "disagree": 0}}, "HSE06-D3(BJ) against r²SCAN+rVV10": {"on_each_member's_sign": {"agree": 2, "disagree": 0}, "on_each_pair's_order": {"agree": 1, "disagree": 0}, "mean_difference": -0.495, "mean_absolute_difference_as_percent_of_the_mean_size": 11.9, "mean_absolute_difference_in_changes_between_members_as_percent_of_their_mean_size": 2.8}, "rev-vdW-DF2 against r²SCAN+rVV10": {"on_each_member's_sign": {"agree": 2, "disagree": 0}, "on_each_pair's_order": {"agree": 1, "disagree": 0}, "mean_difference": -0.735, "mean_absolute_difference_as_percent_of_the_mean_size": 17.7, "mean_absolute_difference_in_changes_between_members_as_percent_of_their_mean_size": 3.9}, "ωB97M-V against r²SCAN+rVV10": {"on_each_member's_sign": {"agree": 2, "disagree": 0}, "on_each_pair's_order": {"agree": 1, "disagree": 0}, "mean_difference": -0.28, "mean_absolute_difference_as_percent_of_the_mean_size": 6.8, "mean_absolute_difference_in_changes_between_members_as_percent_of_their_mean_size": 1.1}, "RPBE against r²SCAN+rVV10": {"on_each_member's_sign": {"agree": 2, "disagree": 0}, "on_each_pair's_order": {"agree": 1, "disagree": 0}, "mean_difference": -1.84, "mean_absolute_difference_as_percent_of_the_mean_size": 44.5, "mean_absolute_difference_in_changes_between_members_as_percent_of_their_mean_size": 3.9}}}, {"quantity": "the energy to take up the last ligand from another reagent, in eV", "methods_and_checks": ["A model of a step in thermal atomic layer etching. Materials and reagents are varied systematically, so this pair needn't be a known or workable etch. Each value is the energy of its equation's right side less the left, so a large positive one is a very unfavourable step. What isn't in square brackets is a gas. Each gas is the one written molecule, though some would condense or form dimers, as those of Al and Ga do strongly. Plane-wave PAW DFT, with no zero-point terms. Learned potentials proposed the structures, r²SCAN+rVV10 converged them, and any other method is a single point on those. RPBE has no dispersion term, so can put a state that dispersion binds, as it does a large adsorbed molecule, far too high. This sort missed our check against the temperatures at which chlorosilanes and TiCl₄ begin to etch fluoride powders, which tests only an order. Over 17 cases, the energy of an atom's whole removal from one flat face in r²SCAN+rVV10 put 28 of 38 like pairs (74%) in the measured order, where the mark was 75% and chance gives 50%. Those cases rest on seven slabs, and no other ligand or sort of surface was tested. With two or more ligands on the atom, one search alone can miss a far lower form. "], "members": [{"member": "AlF₃", "note": "[surface] + SiH₄ → [Al with 1 H] + SiH₃F. By a learned potential, the surface with 1 H on its Al atom and 1 F fewer is metastable by about 0.5 eV.", "r²SCAN+rVV10": 1.23, "HSE06-D3(BJ)": 1.1, "rev-vdW-DF2": 1.05, "RPBE": 0.87, "ωB97M-V": 1.18}, {"member": "GaF₃", "note": "[surface] + SiH₄ → [Ga with 1 H] + SiH₃F. By a learned potential, the surface with 1 H on its Ga atom and 1 F fewer is metastable by about 2.8 eV.", "r²SCAN+rVV10": 0.22, "HSE06-D3(BJ)": 0.12, "rev-vdW-DF2": 0.0, "RPBE": -0.12, "ωB97M-V": 0.19}], "agreement": {"margin": 0.03, "all methods but RPBE": {"on_each_member's_sign": {"agree": 1, "disagree": 0, "too_close_to_tell": 1}, "on_each_pair's_order": {"agree": 1, "disagree": 0}}, "all methods": {"on_each_member's_sign": {"agree": 1, "disagree": 1}, "on_each_pair's_order": {"agree": 1, "disagree": 0}}, "HSE06-D3(BJ) against r²SCAN+rVV10": {"on_each_member's_sign": {"agree": 2, "disagree": 0}, "on_each_pair's_order": {"agree": 1, "disagree": 0}, "mean_difference": -0.115, "mean_absolute_difference_as_percent_of_the_mean_size": 15.9, "mean_absolute_difference_in_changes_between_members_as_percent_of_their_mean_size": 3.0}, "rev-vdW-DF2 against r²SCAN+rVV10": {"on_each_member's_sign": {"agree": 1, "disagree": 0, "too_close_to_tell": 1}, "on_each_pair's_order": {"agree": 1, "disagree": 0}, "mean_difference": -0.2, "mean_absolute_difference_as_percent_of_the_mean_size": 27.6, "mean_absolute_difference_in_changes_between_members_as_percent_of_their_mean_size": 4.0}, "ωB97M-V against r²SCAN+rVV10": {"on_each_member's_sign": {"agree": 2, "disagree": 0}, "on_each_pair's_order": {"agree": 1, "disagree": 0}, "mean_difference": -0.04, "mean_absolute_difference_as_percent_of_the_mean_size": 5.5, "mean_absolute_difference_in_changes_between_members_as_percent_of_their_mean_size": 2.0}, "RPBE against r²SCAN+rVV10": {"on_each_member's_sign": {"agree": 1, "disagree": 1}, "on_each_pair's_order": {"agree": 1, "disagree": 0}, "mean_difference": -0.35, "mean_absolute_difference_as_percent_of_the_mean_size": 48.3, "mean_absolute_difference_in_changes_between_members_as_percent_of_their_mean_size": 2.0}}}, {"quantity": "the energy of the whole removal from this site by that reagent, in eV", "methods_and_checks": ["A model of a step in thermal atomic layer etching. Materials and reagents are varied systematically, so this pair needn't be a known or workable etch. Each value is the energy of its equation's right side less the left, so a large positive one is a very unfavourable step. What isn't in square brackets is a gas. Each gas is the one written molecule, though some would condense or form dimers, as those of Al and Ga do strongly. Plane-wave PAW DFT, with no zero-point terms. Learned potentials proposed the structures, r²SCAN+rVV10 converged them, and any other method is a single point on those. RPBE has no dispersion term, so can put a state that dispersion binds, as it does a large adsorbed molecule, far too high. This sort missed our check against the temperatures at which chlorosilanes and TiCl₄ begin to etch fluoride powders, which tests only an order. Over 17 cases, the energy of an atom's whole removal from one flat face in r²SCAN+rVV10 put 28 of 38 like pairs (74%) in the measured order, where the mark was 75% and chance gives 50%. Those cases rest on seven slabs, and no other ligand or sort of surface was tested. With two or more ligands on the atom, one search alone can miss a far lower form. "], "members": [{"member": "AlF₃", "note": "[surface] + SiH₄ → [vacancy] + AlHF₂ + SiH₃F. In r²SCAN+rVV10 the vacancy can heal by 0.7 eV.", "r²SCAN+rVV10": 6.16, "HSE06-D3(BJ)": 5.68, "rev-vdW-DF2": 5.17, "RPBE": 3.69, "ωB97M-V": 5.87}, {"member": "GaF₃", "note": "[surface] + SiH₄ → [vacancy] + GaHF₂ + SiH₃F. In r²SCAN+rVV10 the vacancy can heal by 1.1 eV.", "r²SCAN+rVV10": 3.92, "HSE06-D3(BJ)": 3.42, "rev-vdW-DF2": 2.89, "RPBE": 1.53, "ωB97M-V": 3.66}], "agreement": {"margin": 0.03, "all methods but RPBE": {"on_each_member's_sign": {"agree": 2, "disagree": 0}, "on_each_pair's_order": {"agree": 1, "disagree": 0}}, "all methods": {"on_each_member's_sign": {"agree": 2, "disagree": 0}, "on_each_pair's_order": {"agree": 1, "disagree": 0}}, "HSE06-D3(BJ) against r²SCAN+rVV10": {"on_each_member's_sign": {"agree": 2, "disagree": 0}, "on_each_pair's_order": {"agree": 1, "disagree": 0}, "mean_difference": -0.49, "mean_absolute_difference_as_percent_of_the_mean_size": 9.7, "mean_absolute_difference_in_changes_between_members_as_percent_of_their_mean_size": 0.9}, "rev-vdW-DF2 against r²SCAN+rVV10": {"on_each_member's_sign": {"agree": 2, "disagree": 0}, "on_each_pair's_order": {"agree": 1, "disagree": 0}, "mean_difference": -1.01, "mean_absolute_difference_as_percent_of_the_mean_size": 20.0, "mean_absolute_difference_in_changes_between_members_as_percent_of_their_mean_size": 1.8}, "ωB97M-V against r²SCAN+rVV10": {"on_each_member's_sign": {"agree": 2, "disagree": 0}, "on_each_pair's_order": {"agree": 1, "disagree": 0}, "mean_difference": -0.275, "mean_absolute_difference_as_percent_of_the_mean_size": 5.5, "mean_absolute_difference_in_changes_between_members_as_percent_of_their_mean_size": 1.3}, "RPBE against r²SCAN+rVV10": {"on_each_member's_sign": {"agree": 2, "disagree": 0}, "on_each_pair's_order": {"agree": 1, "disagree": 0}, "mean_difference": -2.43, "mean_absolute_difference_as_percent_of_the_mean_size": 48.2, "mean_absolute_difference_in_changes_between_members_as_percent_of_their_mean_size": 3.6}}}]}